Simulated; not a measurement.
{"formula": "TlBaScCl6", "space_group": "P-31c", "property": "relaxed structure and formation energy", "method": {"name": "r²SCAN+rVV10", "program": "our DFT code"}, "notes": ["A learned potential took the relaxation's first steps, and DFT finished it. No distortion of lower symmetry was looked for, except any that an order of spins or orbitals brings, so the crystal may be unstable against one.", "The values with spin–orbit coupling rest on a further run, with no atom moved. All the others leave it out. In our tests on six compounds, our DFT code and VASP differed by 0.01 eV per atom on average in the coupling's effect on the formation energy.", "The hull is built from a list of measured and predicted phases of these elements, in the same method. Most of those were relaxed by a learned potential and then loosely by DFT, which in a few left the potential's cell as it was.", "In our tests the cohesive energies of 22 transition metals missed by 0.4 eV per atom on average, and a compound carries its elements' errors in proportion.", "Without spin–orbit coupling, which lowers free atoms of Tl, Pb, Bi and Po, the cohesive energy is too high.", "Our list of phases has no other structure of this formula, so none was compared.", "The gap of a halide in r²SCAN+rVV10 is typically 25 to 35% too narrow, by our tests."], "structure": {"cell": {"a": 7.478, "c": 11.736}, "sites": [["Tl", "2b", 0, 0, 0], ["Ba", "2c", "1/3", "2/3", 0.25], ["Sc", "2d", "2/3", "1/3", 0.25], ["Cl", "12i", 0.0572, 0.3961, 0.6282]], "relaxed_in": "r²SCAN+rVV10", "before_relaxation": {"source": "a calculated one from the Alexandria database", "space_group": "P-31c", "cell": {"a": 7.503, "c": 12.746}, "sites": [["Tl", "2b", 0, 0, 0], ["Ba", "2c", "1/3", "2/3", 0.25], ["Sc", "2d", "2/3", "1/3", 0.25], ["Cl", "12i", 0.0571, 0.3951, 0.636]]}}, "values": {"formation_energy_eV_per_atom": -2.341, "energy_above_hull_meV_per_atom": 71, "cohesive_energy_eV_per_atom": 4.19, "band_gap_eV": 3.61, "gap_is_direct": false, "least_direct_gap_eV": 3.72, "density_g_per_cm3": 3.5, "volume_Å3_per_atom": 31.57, "magnetic_order": "none", "formation_energy_with_spin_orbit_eV_per_atom": -2.321, "band_gap_with_spin_orbit_eV": 3.56, "least_direct_gap_with_spin_orbit_eV": 3.64, "dimensions_of_bonding": 3, "is_polar": false, "nearest_neighbours_Å": {"Sc–Cl": 2.49, "Ba–Cl": 3.07, "Tl–Cl": 3.15}, "neighbours": {"Tl": "6 Cl at 3.15 Å [TlCl₆ octahedron, angles 81 to 99°]", "Ba": "6 Cl at 3.07 Å", "Sc": "6 Cl at 2.49 Å [ScCl₆ octahedron]", "Cl": "1 Sc at 2.49 Å, 1 Ba at 3.07 Å and 1 Tl at 3.15 Å"}, "lowest_mixture_of_other_formulas": [{"formula": "Tl3ScCl6", "space_group": "P4_2/m", "share_of_atoms": 0.37, "formation_energy_eV_per_atom": -1.779, "structure_is_by_analogy": true}, {"formula": "BaCl2", "space_group": "Pnma", "share_of_atoms": 0.333, "formation_energy_eV_per_atom": -3.03, "structure_is_from": "the Materials Project"}, {"formula": "ScCl3", "space_group": "R-3", "share_of_atoms": 0.296, "formation_energy_eV_per_atom": -2.51, "structure_is_from": "the Materials Project"}], "energy_above_that_mixture_meV_per_atom": 71}, "notes_on_the_results": {"notes": ["Through its 6 Cl, Tl shares corners with 6 Ba and 6 Sc. Through its 6 Cl, Ba shares edges with 3 Sc, and corners with 6 Tl. Through its 6 Cl, Sc shares edges with 3 Ba, and corners with 6 Tl.", "The formation energy is relative to hcp Tl, bcc Ba, hcp Sc (ferromagnetic in r²SCAN+rVV10, unlike the real metal; the moments lower that metal by about 40 meV per Sc atom) and Cl₂ molecules.", "No moments survive from a start with parallel spins.", "The band gap is indirect, from Γ to M. The least direct gap lies at Γ."], "on_the_method": {"known_error": "On compounds with a large volume per atom in our tests, it missed measured formation enthalpies by 0.06 eV per atom and volumes by 1.7% on average. Its competing phases and elements may have used any of our builds. Put on one zero, their energies agreed within 0.13 meV per atom in nine of ten, but about one magnetic run in fifty ended in another state."}}, "run_times": {"relaxation_and_ground_state": ["The learned potential PET-MAD, first guess at the structure, which DFT may not use (18 atoms): 11 s on 4 vCPUs (Intel Xeon).", "Our DFT code, r²SCAN+rVV10 single point, 2 runs (18 atoms): 12 s (12 k-points) and 28 s (18 k-points, spin-polarised) on 4 vCPUs (Intel Xeon).", "Our DFT code, r²SCAN+rVV10 relaxation, 2 runs (18 atoms): 6 s (18 k-points, 6 steps) and 13 s (81 k-points, 2 steps) on 16 vCPUs.", "Our DFT code, r²SCAN+rVV10 single point with band energies (18 atoms, 18 k-points, bands at 25 k-points): 11 s on 16 vCPUs (Intel Xeon).", "Our DFT code, r²SCAN+rVV10 single point with band energies (18 atoms, 18 k-points, bands at 9 k-points): 20 s on 4 vCPUs (Intel Xeon).", "Our DFT code, r²SCAN+rVV10+SOC single point with band energies (18 atoms, 12 k-points, bands at 9 k-points): 18 s on 16 vCPUs (Intel Xeon).", "Together these used 18 vCPU-minutes."]}}